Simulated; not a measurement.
{"formula": "Sc5MgSn3", "space_group": "P6_3/mcm", "property": "magnetic ground state among collinear orders", "method": {"name": "r²SCAN", "program": "dft", "known_error": "On metals with no moment on V to Ni or in an f shell in our tests, it told rightly whether a magnet has a net moment or is an antiferromagnet in 4 of 7, gave moments to 7 of 18 that have no magnetic order, and made weak magnets' moments several times too large. Its competing phases and elements may have used any of our builds. Put on one zero, their energies agreed within 0.13 meV per atom in nine of ten, but about one magnetic run in fifty ended in another state."}, "notes": ["The moments are spins alone, and a site's is that within a sphere whose radius is about 0.4 of its atom's shortest bond.", "A label such as Sc1 counts that element's sites, in the structure's order.", "The values with spin–orbit coupling rest on a further run, with no atom moved and the spins started along c. All the others leave it out.", "The polarisation is averaged over about 0.1 eV.", "r²SCAN can give a metal moments that are too large, or that the real one lacks, and can choose the wrong order."], "caution": "Some of these results are doubtful; see the notes after them.", "structure": {"cell": {"a": 8.708, "c": 6.176}, "sites": [["Sc", "4d", "1/3", "2/3", 0], ["Sc", "6g", 0.2961, 0, 0.25], ["Mg", "2b", 0, 0, 0], ["Sn", "6g", 0.6328, 0, 0.25]], "relaxed_in": "r²SCAN", "starting_structure": "a calculated one from the Alexandria database"}, "values": {"magnetic_order": "ferromagnetic", "kind_of_order_is_decided_in_this_method": true, "net_moment_μB_per_formula_unit": 2.74, "magnetisation_T": 0.16, "site_moments_μB": {"Sc1": 0.57, "Sc2": 0.24, "Sn": -0.07}, "spin_polarisation_at_fermi_level_percent": 42, "with_spin_orbit": {"sizes_of_spin_moments_μB": {"Sc": {"from": 0.22, "to": 0.54}}, "net_spin_moment_μB_per_formula_unit": 2.56}, "without_it_on_the_same_k_points": {"sizes_of_spin_moments_μB": {"Sc": {"from": 0.22, "to": 0.54}}, "net_spin_moment_μB_per_formula_unit": 2.56}, "list_of_orders": [{"order": "parallel spins", "energy_meV_per_magnetic_atom": 0}, {"order": "spins opposed in all of the Sc1–Sc1 pairs at 3.09 Å (0.2 μB on only 2/5 of the Sc)", "energy_meV_per_magnetic_atom": 42}, {"order": "no moments", "energy_meV_per_magnetic_atom": 46}]}, "ground_state": {"method": "r²SCAN", "program": "dft", "energy_above_hull_meV_per_atom": 60}, "notes_on_the_results": {"notes": ["By their coarse meshes of k-points, the list's energies can be several meV off.", "This is the lowest state found from ten collinear starts. The list's distances and energies, per magnetic atom, are from rougher runs with fewer k-points, on the structure relaxed from parallel spins. With the two compared states relaxed and with the full k-points, the best other state lies 37 meV per magnetic atom higher. The atoms that count as magnetic here are 2/5 of the Sc."]}}